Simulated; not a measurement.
{"about": "The threshold displacement energy is the least kinetic energy that one atom of a crystal has to be given for a defect to be left behind. It decides which ions and electrons damage the crystal in plasma etching, ion implantation and electron microscopy, and it depends strongly on the direction of the kick.", "case": "Sb, bonded to 6 Te, in Sb2Te3 (tetradymite structure), kicked in one direction (about 3° off [0 0 0 −1], 49° from pointing at a bonded neighbour)", "series": ["Displacing Sb, bonded to 6 Te, in Sb2Te3 (tetradymite structure), as the kick's direction (indexed in hexagonal axes) changes", "Displacing an atom A, bonded to 6 X, in crystals A2X3 of the tetradymite structure, with the kick's direction fixed (about 3° off [0 0 0 −1], 49° from pointing at a bonded neighbour), as the crystal changes"], "method": "Born–Oppenheimer molecular dynamics in r²SCAN, in VASP (plane waves to 300 eV, the PAW files Sb, Te, one mean-value k-point, no spin, and Gaussian smearing of 0.1 eV), in a cell of 140 atoms at the lattice constants of r²SCAN+rVV10. One atom of the relaxed crystal is given the kick, and our own velocity Verlet integrator moves the atoms on VASP's forces. Friction on the half of the atoms that lie farthest from the kick stands in for the rest of the crystal. A trajectory ends once every atom is back on a site of its own element, though not necessarily its first one, or once the damage has stopped changing. What is left is then relaxed, and counts as damage if an atom is still out of place and the cell lies over 0.5 eV above the perfect one. The kick is raised in strides of 20%, or more while no atom gets far, and the first stride that leaves damage is halved. Where an atom first went over 1.8 bonds and came back, at under two thirds of the threshold, the kicks 9.5% on either side are tried too. In this direction the damage was watched three times as long as in others, since that of one kick had healed, or seemed to change, after the usual time. This is the bulk crystal, in which the next layer stops an atom that would leave a monolayer.", "limits": "The nuclei are classical and start at rest, with no thermal or zero-point motion, which would blur the threshold. The electrons stay in their lowest state without spin, so excited states and doping play no part. The cell as a whole is neutral, though a vacancy and an interstitial in it can take opposite charges. Damage counts as lasting if it's still there at the end, however small the barrier to its healing, so much of it may not survive at room temperature. A stronger kick doesn't always leave more damage, and a narrow window of damage can be missed between the kicks that were tried, or below them.", "tests_of_the_method": "The cell's size, the friction and the rules for ending a trajectory were tested without DFT, on 180 thresholds in eight classical models of Si, diamond, SiC, GaN, CdTe, quartz and MgO, against longer runs in cells of about 4,000 atoms with no friction, and with the damage relaxed in both. Of the thresholds for any damage, 60% were the same and 86% within 20%, but 8% differed by over a factor of 1.5, and those for a vacancy and an interstitial did about as well. In the same models a search in steps of 9.5% found a lower window of damage in a tenth of the cases, a median 30% lower. The PAW files' errors at short range are from two free atoms' energy in r²SCAN, in VASP at 400 eV, less that with all electrons, in PySCF. Of 24 relaxed vacancy–interstitial pairs that were drawn at random (in Al2O3, AlN, GaAs, Ge, MgO, Si3N4, SiC, SiGe, SiO2), and run for 0.5 ps at about 250 K, 24 lasted. ", "lab_check": "In crystals of this sort these thresholds haven't been checked against measurements. In oxides, the same method's least thresholds for O came out 60% and 72% under two measured ones.", "crystal_in_r²SCAN": {"name": "Sb2Te3 (tetradymite structure)", "axes_in_which_directions_are_indexed_Å": {"a": [4.286, 0.0, 0.0], "b": [-2.143, 3.712, 0.0], "c": [0.0, 0.0, 31.085]}, "volume_per_atom_Å³": 32.96, "masses_Da": {"Sb": 121.76, "Te": 127.6}, "shortest_distance_between_the_supercell's_images_Å": 17.2, "the_struck_atom's_bonds_Å": {"Te": [3.0, 3.0, 3.01, 3.17, 3.17, 3.18]}, "note": "The cell, and so its axes and volume, are r²SCAN+rVV10's.", "the_struck_atom's_Bader_charge": 0.59, "mean_Bader_charges": {"Sb": 0.59, "Te": -0.39}}, "direction": {"name": "about 3° off [0 0 0 −1], 49° from pointing at a bonded neighbour", "unit_vector": [-0.035, 0.038, -0.999], "atoms_near_its_line": [{"element": "Te", "ahead_Å": 1.88, "aside_Å": 2.55}, {"element": "Te", "ahead_Å": 1.96, "aside_Å": 2.5}, {"element": "Te", "ahead_Å": 2.11, "aside_Å": 2.37}, {"element": "Sb", "ahead_Å": 3.83, "aside_Å": 2.68}, {"element": "Sb", "ahead_Å": 3.98, "aside_Å": 2.43}, {"element": "Sb", "ahead_Å": 4.05, "aside_Å": 2.32}]}, "threshold_displacement_energy_in_r²SCAN": {"for_any_lasting_damage": {"eV": 6.04, "between_eV": [5.76, 6.31]}, "for_a_vacancy_and_an_interstitial": {"eV": 6.04, "between_eV": [5.76, 6.31]}, "about": "Each is the middle of the two kicks that it lies between. The second needs an empty site: one that is left over when as many sites as possible are each given an atom of their own, within 0.8 of their shortest bond, or 0.65 for an atom of another element that has a nearer site. The second is usually sought up to three times the first, or 153 eV. The first also counts switched bonds and swapped atoms, if they cost over 0.5 eV. Either counts damage among any of the crystal's elements, and not only the struck one."}, "kicks_tried_in_r²SCAN": [{"kick_eV": 5.76, "outcome": "no damage: the crystal healed", "farthest_move_of_the_struck_atom_Å": 2.86, "most_kinetic_energy_of_another_atom_eV": 0.6, "fs": 1403, "steps": 195, "drift_in_energy_as_percent_of_the_kick": 0.6}, {"kick_eV": 6.31, "outcome": "damage (empty sites: 1 Sb; atoms between sites or sharing one: 1 Sb)", "farthest_move_of_the_struck_atom_Å": 3.02, "most_kinetic_energy_of_another_atom_eV": 0.6, "stored_energy_eV": 2.77, "fs": 1339, "steps": 187, "drift_in_energy_as_percent_of_the_kick": -1.0}, {"kick_eV": 6.91, "outcome": "damage (empty sites: 1 Sb; atoms between sites or sharing one: 1 Sb)", "farthest_move_of_the_struck_atom_Å": 3.34, "most_kinetic_energy_of_another_atom_eV": 0.6, "stored_energy_eV": 2.76, "fs": 1311, "steps": 184, "drift_in_energy_as_percent_of_the_kick": 0.0}], "course_of_the_weakest_damaging_kick_in_r²SCAN": {"kick_eV": 6.31, "columns": ["fs", "the struck atom's distance from its site, Å", "its kinetic energy, eV", "the cell's potential energy, eV"], "rows": [[8.04, 0.25, 6.2, 0.12], [11.63, 0.37, 6.07, 0.24], [15.26, 0.48, 5.9, 0.41], [22.69, 0.7, 5.41, 0.88], [34.6, 1.03, 4.34, 1.82], [53.37, 1.47, 2.56, 2.97], [79.35, 1.89, 1.07, 3.3], [116.85, 2.26, 0.44, 4.34], [176.85, 2.69, 0.24, 4.13], [259.35, 2.97, 0.0, 4.86], [386.85, 3.0, 0.01, 4.04], [574.35, 2.66, 0.03, 4.08], [859.35, 2.3, 0.03, 4.07], [1294.35, 2.35, 0.1, 3.42]], "highest_potential_energy": {"eV": 5.18, "as_percent_of_the_kick": 82, "fs": 311.8, "the_struck_atom's_distance_from_its_site_Å": 2.95}, "most_kinetic_energy_of_another_atom": {"element": "Te", "eV": 0.61, "fs": 86.8}, "closest_approaches_Å": {"Sb–Sb": 2.98, "Sb–Te": 2.55, "Te–Te": 3.27}, "error_of_the_PAW_files_for_two_free_atoms_that_close_as_percent_of_the_kick": "No two atoms came within the range that was tested."}, "what_it_leaves_in_r²SCAN": {"kick_eV": 6.31, "the_struck_atom_ends": "between sites, 2.5 Å from its start", "empty_sites": [{"element": "Sb", "from_the_struck_atom's_site_Å": 0.0}], "atoms_out_of_place": 1, "those_atoms": [{"atom": "the struck Sb (number 0)", "moved_Å": 2.48, "nearest_site": "Sb", "from_that_site_Å": 2.48, "from_the_nearest_empty_site_or_its_periodic_image_Å": 2.48, "neighbours_Å": [["Te", 2.79], ["Te", 2.8], ["Te", 2.81], ["Sb", 3.17], ["Sb", 3.2], ["Sb", 3.22]]}], "atoms_that_took_a_like_atom's_site": 0, "stored_energy_eV": 2.77, "stored_as_percent_of_the_kick": 44}, "energies_by_method": {"about": "Single points in VASP, without spin, on the r²SCAN structures from the kick of 6.31 eV, each less the perfect cell's energy in the same method. They show how far the methods agree on the energies behind the threshold, and aren't thresholds themselves.", "potential_energy_of_its_highest_frame": {"r²SCAN": {"eV": 5.18}, "PBEsol": {"eV": 4.9, "percent_over_r²SCAN": -5.4}, "RPBE": {"eV": 5.01, "percent_over_r²SCAN": -3.2}, "HSE06": {"eV": 4.81, "percent_over_r²SCAN": -7.1}, "with_other_settings": {"r²SCAN on four k-points": {"eV": 5.14, "percent_over_r²SCAN": -0.8}}, "the_methods_agree_on_its_sign": true}, "energy_stored_in_the_relaxed_damage": {"r²SCAN": {"eV": 2.77}, "PBEsol": {"eV": 2.72, "percent_over_r²SCAN": -1.8}, "RPBE": {"eV": 2.77, "percent_over_r²SCAN": 0.0}, "HSE06": {"eV": 2.5, "percent_over_r²SCAN": -9.6}, "with_other_settings": {"r²SCAN on four k-points": {"eV": 2.74, "percent_over_r²SCAN": -1.1}}, "the_methods_agree_on_its_sign": true}, "spin": "In r²SCAN, a start from parallel moments on the atoms around the damage finds no lower state with spin."}, "projectiles_from_r²SCAN's_threshold_for_any_damage": {"about": "The least energy with which each could hand a free atom of this element 6.04 eV, in one head-on collision. These aren't a real ion's thresholds: it loses energy on its way in and pushes on several atoms at once, but in a compound can hand on more by way of another element's atom.", "ions_eV": {"H": 185.0, "He": 49.0, "B": 20.2, "F": 12.9, "Ar": 8.12, "As": 6.4, "Xe": 6.05}, "electron_keV": 266.0}, "doubts": ["Some of these results are doubtful; see the notes after them."], "structures": {"about": "Lengths are in Å, positions are Cartesian, and atoms are counted from 0.", "primitive_cell": {"symbols": ["Sb", "Sb", "Te", "Te", "Te"], "cell": [[2.1429, 1.2372, 10.3616], [-2.1429, 1.2372, 10.3616], [0.0, -2.4744, 10.3616]], "positions": [[0.0, 0.0, 12.3389], [0.0, 0.0, 18.7458], [0.0, 0.0, 0.0], [0.0, 0.0, 6.6796], [0.0, 0.0, 24.4051]]}, "struck_atom_of_the_primitive_cell": 0, "supercell_in_primitive_vectors": [[-4, 1, 2], [0, 3, -4], [0, -4, 3]], "struck_atom_of_the_supercell": {"number": 0, "starts_at": [-2.148, -13.607, -8.38]}, "supercell_after_the_kick_of_6.31_eV": {"symbols": ["Sb", "Sb", "Te", "Te", "Te", "Sb", "Sb", "Te", "Te", "Te", "Sb", "Sb", "Te", "Te", "Te", "Sb", "Sb", "Te", "Te", "Te", "Sb", "Sb", "Te", "Te", "Te", "Sb", "Sb", "Te", "Te", "Te", "Sb", "Sb", "Te", "Te", "Te", "Sb", "Sb", "Te", "Te", "Te", "Sb", "Sb", "Te", "Te", "Te", "Sb", "Sb", "Te", "Te", "Te", "Sb", "Sb", "Te", "Te", "Te", "Sb", "Sb", "Te", "Te", "Te", "Sb", "Sb", "Te", "Te", "Te", "Sb", "Sb", "Te", "Te", "Te", "Sb", "Sb", "Te", "Te", "Te", "Sb", "Sb", "Te", "Te", "Te", "Sb", "Sb", "Te", "Te", "Te", "Sb", "Sb", "Te", "Te", "Te", "Sb", "Sb", "Te", "Te", "Te", "Sb", "Sb", "Te", "Te", "Te", "Sb", "Sb", "Te", "Te", "Te", "Sb", "Sb", "Te", "Te", "Te", "Sb", "Sb", "Te", "Te", "Te", "Sb", "Sb", "Te", "Te", "Te", "Sb", "Sb", "Te", "Te", "Te", "Sb", "Sb", "Te", "Te", "Te", "Sb", "Sb", "Te", "Te", "Te", "Sb", "Sb", "Te", "Te", "Te"], "cell": [[-10.7144, -8.6604, -10.3616], [-6.4286, 13.6091, -10.3616], [8.5715, -12.3719, -10.3616]], "positions": [[-2.19, -13.63, -10.86], [-2.15, -13.64, -2.0], [-2.15, -13.61, -20.72], [-2.12, -13.58, -14.53], [-2.12, -13.6, 3.64], [-4.21, -9.9, -8.12], [-4.29, -9.9, -2.02], [-4.28, -9.89, -20.74], [-4.32, -9.81, -14.13], [-4.28, -9.9, 3.65], [-6.42, -6.17, -8.35], [-6.37, -6.18, -1.92], [-6.43, -6.17, -20.77], [-6.41, -6.2, -14.01], [-6.32, -6.24, 3.76], [-6.41, -8.65, 1.99], [-6.42, -8.64, 8.47], [-6.42, -8.68, -10.37], [-6.42, -8.65, -3.68], [-6.43, -8.53, 14.15], [-8.58, -2.47, -8.45], [-8.43, -2.54, -2.31], [-8.57, -2.73, -20.5], [-8.59, -2.48, -14.07], [-8.58, -2.47, 3.73], [-8.53, -4.86, 2.19], [-8.57, -4.96, 8.36], [-8.57, -4.95, -10.37], [-8.51, -5.01, -3.78], [-8.56, -4.92, 14.01], [-10.73, 1.22, -8.43], [-10.7, 1.35, -2.35], [-10.91, 1.36, -20.43], [-10.73, 1.22, -14.06], [-10.73, 1.2, 3.76], [-2.15, -6.18, -8.35], [-2.13, -6.21, -2.0], [-2.14, -6.18, -20.75], [-2.13, -6.19, -13.99], [-2.13, -6.19, 3.65], [-2.13, -8.7, 1.97], [-2.17, -8.62, 8.5], [-2.16, -8.76, -10.35], [-2.16, -8.63, -3.73], [-2.15, -8.56, 14.13], [-4.29, -2.44, -8.4], [-4.22, -2.5, -1.91], [-4.36, -2.43, -20.77], [-4.28, -2.49, -14.07], [-4.2, -2.53, 3.75], [-4.29, -4.96, 2.0], [-4.3, -4.93, 8.36], [-4.28, -4.95, -10.36], [-4.26, -4.92, -3.66], [-4.27, -4.91, 14.03], [-6.45, 1.25, -8.42], [-6.37, 1.27, -1.96], [-6.26, 1.34, -20.5], [-6.45, 1.23, -14.08], [-6.45, 1.22, 3.79], [-6.48, -1.29, 2.18], [-6.42, -1.25, 8.33], [-6.42, -1.24, -10.39], [-6.34, -1.21, -3.75], [-6.42, -1.22, 14.01], [-8.68, 2.48, 2.21], [-8.59, 2.47, 8.32], [-8.57, 2.47, -10.37], [-8.52, 2.57, -3.74], [-8.58, 2.46, 13.99], [2.19, -8.65, 1.92], [2.11, -8.66, 8.45], [2.12, -8.7, -10.32], [2.13, -8.66, -3.67], [2.13, -8.66, 14.04], [0.0, -2.43, -8.37], [0.03, -2.51, -1.93], [0.0, -2.47, -20.73], [-0.01, -2.48, -14.04], [0.02, -2.5, 3.68], [0.04, -5.0, 2.01], [-0.03, -4.93, 8.37], [-0.01, -4.94, -10.33], [0.02, -4.94, -3.66], [0.0, -4.92, 14.03], [-2.16, 1.26, -8.41], [-2.14, 1.19, -1.92], [-2.15, 1.24, -20.71], [-2.14, 1.26, -14.03], [-2.14, 1.21, 3.68], [-2.15, -1.27, 2.0], [-2.15, -1.21, 8.42], [-2.14, -1.23, -10.38], [-2.12, -1.23, -3.65], [-2.13, -1.2, 14.02], [-4.32, 2.46, 2.0], [-4.3, 2.49, 8.44], [-4.27, 2.48, -10.41], [-4.28, 2.47, -3.63], [-4.39, 2.42, 14.09], [-6.46, 6.19, 1.99], [-6.43, 6.17, 8.44], [-6.41, 6.18, -10.38], [-6.48, 6.17, -3.62], [-6.52, 6.09, 14.11], [6.39, -8.6, 2.19], [6.4, -8.7, 8.35], [6.42, -8.67, -10.32], [6.41, -8.74, -3.84], [6.44, -8.67, 14.01], [4.33, -5.05, 2.2], [4.25, -4.97, 8.35], [4.27, -4.94, -10.35], [4.2, -4.92, -3.81], [4.27, -4.91, 14.01], [2.17, -1.27, 2.01], [2.16, -1.21, 8.44], [2.14, -1.2, -10.37], [2.15, -1.23, -3.67], [2.15, -1.22, 14.02], [-0.01, 2.46, 1.98], [0.03, 2.4, 8.33], [0.02, 2.5, -10.4], [-0.02, 2.45, -3.66], [0.03, 2.48, 14.14], [0.01, 0.04, 12.34], [0.02, -0.01, 18.8], [0.02, -0.02, 0.02], [0.01, -0.02, 6.67], [0.01, -0.02, 24.41], [-2.17, 6.18, 1.95], [-2.14, 6.18, 7.82], [-2.07, 6.22, -10.36], [-2.21, 6.16, -3.68], [-2.12, 6.17, 14.1], [-4.29, 9.91, 1.96], [-4.33, 9.94, 8.37], [-4.25, 9.89, -10.39], [-4.32, 9.88, -3.67], [-4.3, 9.87, 14.16]]}}, "notes_on_the_results": {"doubts": ["At 6.31 eV an atom ends 0.83 bonds from its own site, close to where that site would count as empty or not, so the threshold for a vacancy may rest on our choice of that limit."]}, "run_times": ["r²SCAN+rVV10 relaxation of the crystal's own cell in VASP (5 atoms): 5,179 s on 16 vCPUs (AMD EPYC).", "r²SCAN relaxation in VASP (140 atoms): 598 s on 32 vCPUs (AMD EPYC).", "a leg of a r²SCAN trajectory in VASP, 12 runs (140 atoms): 477 to 3,722 s each on 32 vCPUs (AMD EPYC, Intel Xeon).", "r²SCAN relaxation after a trajectory, in VASP, 2 runs (140 atoms): 436 to 1,038 s each on 32 vCPUs (Intel Xeon).", "single points in VASP (r²SCAN, PBEsol, RPBE), 3 runs (140 atoms): 188 to 1,302 s each on 32 vCPUs (AMD EPYC, Intel Xeon).", "single point in VASP (r²SCAN), 4 runs (140 atoms): 358 to 710 s each on 32 vCPUs (AMD EPYC, Intel Xeon).", "single points in VASP (r²SCAN, HSE06), 3 runs (140 atoms): 1,768 to 4,995 s each on 32 vCPUs (AMD EPYC, Intel Xeon).", "r²SCAN single point in VASP, with Bader's charges by critic2 (140 atoms): 302 s on 32 vCPUs (Intel Xeon)."]}